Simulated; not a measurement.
{"formula": "AgPt2F11", "space_group": "I4/mcm", "property": "phonon spectrum", "method": {"name": "harmonic phonons by finite displacements in r²SCAN", "program": "Our DFT code for the forces and phonopy 4.13 for the interpolation, with our own scripts for the force constants and sums", "known_error": "In our tests of r²SCAN, 11 of 136 crystals with a measured structure had an imaginary mode, and in 7 crystals whose lowest mode was at 20i to 73i cm⁻¹, VASP's lay within 9 cm⁻¹ of it."}, "notes": ["The electrons are smeared by 0.15 eV, which weakens any anomaly that comes from the Fermi surface.", "The zone's boundary is listed only where a wave doubles the cell.", "r²SCAN can invent an imaginary mode in a magnetic metal: in our test it gave a stable ferromagnet (hcp Co) a large one, in two programs.", "The k-points can move a metal's low modes far: in our tests a denser mesh raised one by half in one metal, and made a large imaginary one real in another.", "The spectrum is that of this magnetic state, and weak moments that the real metal lacks could hide an instability.", "A negative frequency is an imaginary one.", "Wavevectors q are in the reciprocal axes of the conventional cell.", "The values leave out spin–orbit coupling.", "The remaining notes are on the crystal's structure and ground state.", "Without a U, r²SCAN can turn an insulating oxide or halide with moments into a metal.", "The magnetic orders were compared without spin–orbit coupling, which is strong on Pt, and can change which is lowest.", "r²SCAN can give a metal moments that are too large, or that the real one lacks, and can choose the wrong order."], "caution": "Some of these results are doubtful; see the notes after them.", "values": {"has_imaginary_modes": null, "highest_frequency_cm-1": 685, "optical_frequencies_at_gamma_cm-1": [-56, 29, 34, 50, 51, 51, 55, 55, 58, 58, 58, 64, 72, 72, 73, 87, 87, 94, 94, 112, 122, 126, 126, 133, 143, 143, 157, 159, 175, 186, 199, 199, 216, 216, 219, 219, 219, 220, 222, 223, 223, 228, 229, 237, 239, 239, 241, 245, 255, 255, 259, 265, 265, 266, 266, 283, 283, 283, 296, 500, 500, 512, 532, 532, 548, 548, 548, 553, 584, 603, 606, 606, 610, 618, 618, 620, 620, 678, 680, 683, 683], "frequencies_at_zone_boundary_cm-1": {"q = (0, 0, 1)": [-56, -18, -18, 22, 22, 34, 37, 45, 47, 47, 54, 64, 68, 68, 72, 73, 77, 86, 86, 92, 94, 94, 108, 114, 114, 120, 136, 136, 136, 160, 165, 179, 195, 200, 200, 211, 211, 214, 216, 216, 219, 221, 222, 225, 226, 226, 237, 238, 245, 245, 250, 250, 251, 261, 261, 263, 265, 275, 283, 285, 285, 291, 502, 502, 527, 531, 539, 539, 551, 551, 556, 561, 590, 590, 611, 611, 611, 611, 637, 638, 677, 680, 684, 684], "q = (1/2, 1/2, 0)": [-41, -31, 15, 31, 32, 32, 45, 47, 50, 56, 56, 57, 59, 59, 64, 65, 69, 76, 84, 86, 91, 94, 121, 125, 126, 126, 131, 137, 140, 144, 164, 169, 203, 203, 205, 213, 216, 216, 218, 219, 220, 221, 223, 225, 226, 227, 235, 238, 239, 241, 251, 252, 257, 258, 260, 263, 267, 267, 286, 286, 287, 290, 499, 500, 512, 533, 534, 545, 551, 552, 554, 578, 591, 595, 603, 608, 619, 619, 628, 631, 678, 679, 683, 685], "q = (1/2, 0, 1/2)": [-37, -37, 32, 32, 40, 40, 48, 48, 50, 50, 59, 59, 62, 62, 70, 70, 76, 76, 82, 82, 87, 87, 109, 109, 126, 126, 137, 137, 146, 146, 169, 169, 198, 198, 212, 212, 215, 215, 217, 217, 222, 222, 223, 223, 225, 225, 238, 238, 241, 241, 249, 249, 257, 257, 260, 260, 270, 270, 284, 284, 290, 290, 500, 500, 524, 524, 533, 533, 557, 557, 563, 563, 595, 595, 609, 609, 619, 619, 627, 627, 681, 681, 682, 682]}, "dispersion_cm-1": {"(ζ, 0, 0)": {"ζ = 0": [-56, 0, 0, 0, 29, 34, 50, 51, 51, 55, 55, 57, 57, 58, 64, 72, 72, 73, 87, 87, 94, 94, 112, 122, 126, 126, 133, 143, 143, 157, 159, 175, 186, 199, 199, 216, 216, 219, 219, 219, 220, 222, 223, 223, 228, 229, 237, 239, 239, 241, 245, 255, 255, 259, 265, 265, 266, 266, 283, 283, 283, 296, 500, 500, 512, 532, 532, 548, 548, 548, 553, 584, 603, 606, 606, 610, 618, 618, 620, 620, 678, 680, 683, 683], "ζ = 1/2*": [-38, -38, 10, 26, 39, 41, 42, 46, 52, 52, 59, 62, 62, 65, 66, 70, 71, 82, 84, 87, 88, 93, 105, 111, 126, 127, 134, 139, 140, 151, 168, 171, 195, 199, 211, 213, 215, 218, 218, 219, 219, 220, 222, 223, 225, 227, 235, 240, 242, 243, 247, 251, 257, 258, 259, 260, 269, 271, 283, 285, 288, 292, 500, 501, 516, 527, 540, 547, 548, 550, 555, 574, 595, 599, 604, 605, 616, 617, 630, 631, 680, 681, 682, 683], "ζ = 1": [-56, -18, -18, 22, 22, 34, 37, 45, 47, 47, 54, 64, 68, 68, 72, 73, 77, 86, 86, 92, 94, 94, 108, 114, 114, 120, 136, 136, 136, 160, 165, 179, 195, 200, 200, 211, 211, 214, 216, 216, 219, 221, 222, 225, 226, 226, 237, 238, 245, 245, 250, 250, 251, 261, 261, 263, 265, 275, 283, 285, 285, 291, 502, 502, 527, 531, 539, 539, 551, 551, 556, 561, 590, 590, 611, 611, 611, 611, 637, 638, 677, 680, 684, 684]}, "(ζ, ζ, 0)": {"ζ = 0": [-56, 0, 0, 0, 29, 34, 50, 51, 51, 55, 55, 57, 57, 58, 64, 72, 72, 73, 87, 87, 94, 94, 112, 122, 126, 126, 133, 143, 143, 157, 159, 175, 186, 199, 199, 216, 216, 219, 219, 219, 220, 222, 223, 223, 228, 229, 237, 239, 239, 241, 245, 255, 255, 259, 265, 265, 266, 266, 283, 283, 283, 296, 500, 500, 512, 532, 532, 548, 548, 548, 553, 584, 603, 606, 606, 610, 618, 618, 620, 620, 678, 680, 683, 683], "ζ = 1/4*": [-48, -24, 15, 19, 38, 40, 46, 48, 51, 53, 55, 57, 59, 59, 64, 72, 74, 78, 83, 86, 90, 93, 106, 121, 125, 131, 137, 138, 141, 147, 165, 171, 192, 202, 205, 214, 216, 218, 218, 218, 220, 221, 223, 225, 227, 228, 236, 238, 239, 243, 246, 254, 257, 258, 259, 264, 266, 269, 283, 284, 285, 294, 500, 500, 512, 532, 533, 546, 549, 550, 554, 581, 596, 600, 604, 608, 619, 619, 625, 626, 679, 681, 682, 683], "ζ = 1/2": [-41, -31, 15, 31, 32, 32, 45, 47, 50, 56, 56, 57, 59, 59, 64, 65, 69, 76, 84, 86, 91, 94, 121, 125, 126, 126, 131, 137, 140, 144, 164, 169, 203, 203, 205, 213, 216, 216, 218, 219, 220, 221, 223, 225, 226, 227, 235, 238, 239, 241, 251, 252, 257, 258, 260, 263, 267, 267, 286, 286, 287, 290, 499, 500, 512, 533, 534, 545, 551, 552, 554, 578, 591, 595, 603, 608, 619, 619, 628, 631, 678, 679, 683, 685]}, "(0, 0, ζ)": {"ζ = 0": [-56, 0, 0, 0, 29, 34, 50, 51, 51, 55, 55, 57, 57, 58, 64, 72, 72, 73, 87, 87, 94, 94, 112, 122, 126, 126, 133, 143, 143, 157, 159, 175, 186, 199, 199, 216, 216, 219, 219, 219, 220, 222, 223, 223, 228, 229, 237, 239, 239, 241, 245, 255, 255, 259, 265, 265, 266, 266, 283, 283, 283, 296, 500, 500, 512, 532, 532, 548, 548, 548, 553, 584, 603, 606, 606, 610, 618, 618, 620, 620, 678, 680, 683, 683], "ζ = 1/2*": [-56, 5, 5, 26, 36, 36, 39, 50, 52, 52, 57, 59, 63, 63, 63, 66, 78, 82, 82, 86, 86, 97, 111, 119, 119, 121, 134, 141, 141, 159, 161, 177, 191, 200, 200, 212, 212, 216, 220, 220, 221, 222, 223, 224, 224, 227, 239, 241, 243, 243, 246, 252, 252, 261, 264, 264, 265, 270, 283, 284, 284, 294, 501, 501, 518, 527, 527, 540, 553, 567, 567, 567, 594, 594, 597, 599, 624, 627, 628, 628, 677, 680, 684, 684], "ζ = 1": [-56, -18, -18, 22, 22, 34, 37, 45, 47, 47, 54, 64, 68, 68, 72, 73, 77, 86, 86, 92, 94, 94, 108, 114, 114, 120, 136, 136, 136, 160, 165, 179, 195, 200, 200, 211, 211, 214, 216, 216, 219, 221, 222, 225, 226, 226, 237, 238, 245, 245, 250, 250, 251, 261, 261, 263, 265, 275, 283, 285, 285, 291, 502, 502, 527, 531, 539, 539, 551, 551, 556, 561, 590, 590, 611, 611, 611, 611, 637, 638, 677, 680, 684, 684]}}, "density_of_states": {"bin_width_cm-1": 40, "percent_of_modes": [4, 14, 7, 7, 4, 18, 12, 5, 0, 0, 0, 0, 3, 7, 4, 7, 1, 3], "percent_imaginary": 2.3}, "mean_frequency_cm-1": null, "zero_point_energy_meV_per_atom": null, "vibrational_entropy_J_per_K_mol_atoms": null, "isochoric_heat_capacity_J_per_K_mol_atoms": null}, "structure": {"cell": {"a": 8.946, "c": 10.196}, "sites": [["Ag", "4a", 0, 0, 0.25], ["Pt", "8h", 0.1603, 0.6603, 0], ["F", "4d", 0, 0.5, 0], ["F", "8h", 0.3069, 0.8069, 0], ["F", "32m", 0.0566, 0.232, 0.3678]], "relaxed_in": "r²SCAN", "starting_structure": "a calculated one from the Alexandria database"}, "ground_state": {"method": "r²SCAN", "program": "our DFT code", "energy_above_hull_meV_per_atom": 59, "magnetic_order": "ferromagnetic"}, "notes_on_the_results": {"notes": ["The force constants are from frozen waves at 4 distinct wavevectors, on a superlattice that is at least 16 Å across. The softest waves were calculated again with more k-points. One more wave was calculated, where the interpolation was imaginary. 2 further waves were calculated apart, and the interpolation doesn't use them.", "It isn't settled whether any mode is imaginary. The lowest calculated mode is 56i cm⁻¹ at the zone-boundary point q = (0, 0, 1). That mode's stiffness is within the calculation's noise of zero. The mode's curvature is −0.22 eV/Å², and the noise is put at 0.25, which makes every low frequency unsure, above all a light atom's. It has 100% of its kinetic energy on F. F moves furthest.", "The sums over the modes don't count as values, since they need every mode to be real, which is in doubt. With every imaginary mode, which is 2.3% of all, taken as a real one of the same size, the sums over the zone give a mean frequency of 272 cm⁻¹, a zero-point energy of 50.5 meV per atom, and at 298 K an entropy of 29.6 and a heat capacity of 20.8 J/(K·mol of atoms). The lowest gap in the spectrum runs from 98 to 104 cm⁻¹.", "It's calculated as a metal, without LO–TO splitting, so if the real crystal has a gap, the top of each band of modes may be too low.", "The forces are those of its calculated ferromagnetic order at 0 K.", "The dispersion's lines are in the reciprocal axes of the conventional cell, and run from Γ up to the wave that doubles the primitive cell. A point with * is interpolated, which is least sure for the lowest branches, and can make a real mode imaginary. Here the interpolation may well make the lowest modes too soft.", "The remaining notes are on the crystal's structure and ground state.", "The crystal's relaxation began in space group Ibam with 28 atoms in the primitive cell, and ended within 0.03 Å of the higher symmetry of space group I4/mcm.", "The ground state's Fermi level lies about 0.2 eV below a gap of about 1.7 eV, with 4 holes between them for every 28 atoms.", "Spin–orbit coupling takes the ground state's largest spin moment from 0.32 to 0.20 μB."]}, "run_times": {"this_property": ["Our DFT code, r²SCAN single point, 138 runs (spin-polarised): from 19 s (28 atoms, 108 k-points) to 11 min (56 atoms, 180 k-points) on 16 vCPUs, summing to 7.6 h.", "Our DFT code, r²SCAN single point, 42 runs (spin-polarised): from 3.3 min to 12 min (both of those: 84 atoms, 72 k-points) on 32 vCPUs, summing to 4.0 h.", "phonopy, phonon spectrum and thermal properties from given force constants (28 atoms): 3 s on 4 vCPUs (Intel Xeon).", "phonopy, phonon density of states from given force constants (28 atoms): 2 s on 4 vCPUs (Intel Xeon).", "phonopy, phonon dispersion from given force constants (28 atoms): 1 s on 4 vCPUs (Intel Xeon).", "Together these used 249 vCPU-hours."]}}